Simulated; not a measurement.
{"formula": "K2ReCl6", "space_group": "Fm-3m", "property": "altermagnetism and spin splitting", "method": {"name": "r²SCAN+rVV10", "program": "dft", "known_error": "Its classing of a given order agreed with a second analysis for all 137 antiferromagnets in our tests, so it is as sure as the calculated order and structure."}, "notes": ["The values leave out spin–orbit coupling.", "The remaining notes are on the crystal's structure and ground state.", "Without a U, the gap in r²SCAN+rVV10 of a compound with moments on an open d shell can be several times too narrow.", "The magnetic orders were compared without spin–orbit coupling, which is strong on Re, and can change which is lowest.", "r²SCAN+rVV10 can choose the wrong magnetic order, or give one to a crystal that really has none."], "structure": {"cell": {"a": 9.73}, "sites": [["K", "8c", 0.25, 0.25, 0.25], ["Re", "4a", 0, 0, 0], ["Cl", "24e", 0.2424, 0, 0]], "relaxed_in": "r²SCAN+rVV10", "starting_structure": "a measured one from the Crystallography Open Database"}, "values": {"is_altermagnet": false, "largest_spin_moment_within_a_sphere_μB": 1.81}, "measured": ["Measured: ordered moment 2.6 μB (for Re, 4.2 K).", "Measured: ordered moment 2.6 μB (for Re, neutron diffraction)."], "ground_state": {"method": "r²SCAN+rVV10", "program": "dft", "energy_above_hull_meV_per_atom": 0, "magnetic_order": "antiferromagnetic"}, "notes_on_the_results": {"notes": ["In the calculated order, spins are opposed in 2/3 of the Re–Re pairs at 6.88 Å and in none at 9.73 Å. The real crystal's pattern can be another.", "It isn't an altermagnet, since a translation takes one spin's atoms to the other's, which makes the two spins' bands the same at every k-point. None of the orders that were searched is one."]}}